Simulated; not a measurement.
{"formula": "Pd5CuZn6", "space_group": "Cmmm", "property": "orbital make-up of the electronic states", "method": {"name": "r²SCAN, with Löwdin's projections of the states", "program": "our DFT code", "known_error": "In our tests on 61 crystals, our DFT code and VASP agreed within 0.05 eV on a centre and 1 point on a share nine times in ten, but another choice of orbitals often changes a share by 10 to 60% of itself, and typically moves a centre by 0.1 eV, or by 0.3 for an early metal's d and 0.7 for a metal's p."}, "notes": ["Our DFT code projects the states on free atoms' orbitals, made orthogonal by Löwdin's method, and our own script averages over energy, so counts and shares are approximate.", "A shell's centre is the mean energy of the middle 80% of its filled states, over all its element's atoms, and its marks are the means around their 10% and 90% points. Its count includes its share of the bonds, so a formally empty shell has one too.", "In our tests against measurement (in arXiv:1505.05245 and arXiv:2007.11150), r²SCAN put the d states of Zn and Cd 1.6 to 3.2 eV too high.", "Energies are from the Fermi level, and states are counted down to −12 eV, or −17 for Zn 3d. A shell may have gaps between its marks, so its centre is a mean and needn't be a level. Weight in a distant band can pull a mark far out, and the centre too.", "Densities of states are of both spins, and are converged to about 5%, except beside narrow peaks and in dips. Those at the Fermi level are averaged over about 0.1 eV, so beside a steep edge they take in its tail."], "caution": "Some of these results are doubtful; see the notes after them.", "structure": {"cell": {"a": 3.984, "b": 11.962, "c": 6.921}, "sites": [["Pd", "2a", 0, 0, 0], ["Pd", "4i", 0, 0.3334, 0], ["Pd", "4j", 0, 0.3391, 0.5], ["Cu", "2d", 0, 0, 0.5], ["Zn", "4l", 0, 0.5, 0.2486], ["Zn", "8n", 0, 0.1666, 0.2515]], "relaxed_in": "r²SCAN", "starting_structure": "a calculated one from the Alexandria database"}, "values": {"filled_shells": {"Pd 4d": {"electrons_per_atom": 9.6, "centre_eV": -3.43, "lower_mark_eV": -5.7, "upper_mark_eV": -2.0}, "Cu 3d": {"electrons_per_atom": 9.8, "centre_eV": -3.27, "lower_mark_eV": -4.5, "upper_mark_eV": -2.4}, "Zn 3d": {"electrons_per_atom": 10.0, "centre_eV": -7.6, "lower_mark_eV": -8.0, "upper_mark_eV": -6.8}}, "states_at_the_fermi_level_per_eV_per_atom": 0.23, "mean_states_per_eV_per_atom_in_ranges_from_the_fermi_level": {"−1.5 to 0 eV": 0.25, "−0.3 to 0 eV": 0.23, "0 to 0.3 eV": 0.28, "0 to 1.5 eV": 0.29}, "shares_at_the_fermi_level_percent": {"Pd 4d": 22, "Cu 3d": 2, "Zn 3d": 1, "the rest": 75}, "states_at_the_fermi_level_per_eV_per_atom_of_its_element": {"Pd 4d": 0.12, "Cu 3d": 0.069, "Zn 3d": 0.007}}, "ground_state": {"method": "r²SCAN", "program": "our DFT code", "energy_above_hull_meV_per_atom": 14, "magnetic_order": "none"}, "notes_on_the_results": {"notes": ["Within 1.5 eV of the Fermi level the density of states, per eV and atom and averaged over about 0.1 eV, is highest (0.37) at +0.35 eV. Within 1.5 eV of the Fermi level it is lowest (0.21) at −0.60 eV.", "The rest of the states lies in shells that aren't named, such as most elements' outer s, or in no orbital, as between the atoms. At the Fermi level it is so large that the named shells are a poor description. Most metals' empty p shells aren't projected on, so their neighbours' counts and shares take in part of that weight.", "The remaining notes are on the crystal's structure and ground state.", "The crystal's relaxation moved far from the starting structure."]}, "run_times": {"this_property": ["Our DFT code, r²SCAN single point with density of states (12 atoms, 405 k-points, 2,890-point k-mesh for the density of states): 54 s on 16 vCPUs (AMD EPYC)."]}}